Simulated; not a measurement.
{"formula": "Eu3IrO7", "space_group": "Cmcm", "property": "electric field gradients and quadrupole couplings", "method": {"name": "r²SCAN", "program": "dft", "known_error": "These runs use the DFT code's usual PAW data, as the ground state did."}, "notes": ["The gradients are for atoms at rest. Vzz is the tensor's principal value of largest size. A coupling is the size of eQVzz/h, for the isotope's tabulated quadrupole moment Q (Stone, IAEA, INDC(NDS)-0833, 2021). A site's number counts its element's sites in the structure's order.", "Spin–orbit coupling is left out, which can move the gradients at and beside Eu and Ir. In our tests it moved some heavy elements' by next to nothing, and Bi's in Bi₂Se₃ by over half.", "The gradients are those of the magnetic state, whose order, uneven filling of the orbitals or slight distortion can give a site a gradient or an asymmetry that the structure's symmetry forbids. Where it makes a site's atoms differ, the largest is given. An NQR line leaves out the hyperfine field of that order, which would split it.", "The gradient at Ir depends on how its open d shell is filled, which spin–orbit coupling, left out here, can change. In our tests on four salts of Fe with nearly degenerate d orbitals, the splittings were mostly 1.6 to 3 times too large.", "The remaining notes are on the crystal's structure and ground state.", "r²SCAN can make the volume of a compound of divalent Eu 5% too small. It also binds trivalent Eu too weakly, by about 0.6 eV for each Eu atom beyond its usual error, in our test against measurement.", "The magnetic orders were compared without spin–orbit coupling, which is strong on Ir, and can change which is lowest.", "r²SCAN can give a metal moments that are too large, or that the real one lacks, and can choose the wrong order."], "caution": "Some of these results are doubtful; see the notes after them.", "structure": {"cell": {"a": 10.791, "b": 7.303, "c": 7.442}, "sites": [["Eu", "4a", 0, 0, 0], ["Eu", "8g", 0.2259, 0.3013, 0.25], ["Ir", "4b", 0, 0.5, 0], ["O", "4c", 0, 0.4064, 0.25], ["O", "8g", 0.1316, 0.0276, 0.25], ["O", "16h", 0.1263, 0.3146, 0.5414]], "relaxed_in": "r²SCAN", "starting_structure": "a calculated one from the Materials Project"}, "values": {"sites": {"Eu1": {"Vzz_1e21_V_per_m2": null}, "Eu2": {"Vzz_1e21_V_per_m2": null}, "Ir": {"Vzz_1e21_V_per_m2": -19.7, "asymmetry": 0.16, "Vzz_axis": "along b", "isotope": "191Ir", "quadrupole_coupling_size_MHz": 389, "highest_NQR_line_MHz": 195}, "O1": {"Vzz_1e21_V_per_m2": 10.7, "asymmetry": 0.09, "isotope": "17O", "quadrupole_coupling_size_MHz": 6.64, "highest_NQR_line_MHz": 1.99}, "O2": {"Vzz_1e21_V_per_m2": -0.57, "asymmetry": 0.34, "isotope": "17O", "quadrupole_coupling_size_MHz": 0.354, "highest_NQR_line_MHz": 0.104}, "O3": {"Vzz_1e21_V_per_m2": 6.45, "asymmetry": 0.1, "isotope": "17O", "quadrupole_coupling_size_MHz": 3.99, "highest_NQR_line_MHz": 1.2}}}, "ground_state": {"method": "r²SCAN", "program": "dft", "energy_above_hull_meV_per_atom": 0, "magnetic_order": "ferrimagnetic"}, "notes_on_the_results": {"notes": ["In 10²¹ V/m², Vzz comes out as −16.8 (asymmetry 0.91) at Eu1 and +13.1 (asymmetry 0.69) at Eu2. That isn't given as a value, since the f shell isn't half full, and this calculation can't be relied on for which of its orbitals are filled.", "By Löwdin's projections in the DFT code, Ir's d orbitals hold 6.72 electrons, and dxy + dx²−y² − (dxz + dyz)/2 − dz² is −0.06, with z along the axis of Vzz. These counts move charge from anions to cations, so they compare only between sites with like neighbours, and to about 0.03 electron. A positive imbalance makes Vzz more positive, but uneven p orbitals, which aren't counted, often outweigh it.", "The gradient at Ir is less sure than the known error says.", "At O1, O2 and O3, a coarser mesh of k-points may change the gradient by up to a quarter, or by 0.04 × 10²¹ V/m² where it is small.", "Where the asymmetry is near 1, Vzz's sign and axis say little.", "The remaining notes are on the crystal's structure and ground state.", "Its Eu has a moment of about 6 μB, which marks it as trivalent, or nearly so. The real trivalent ion has no moment in its ground state, since its orbital moment, which is left out here, cancels its spin. r²SCAN also puts its one empty majority-spin 4f level at or just above the Fermi level, which closes any real gap or makes it far too narrow.", "r²SCAN puts europium's filled 4f states too high, which often closes a gap, and then makes its magnetic order unreliable. In that functional the crystal's electrons nearly fill whole bands, so the real one may well be a semiconductor."]}, "run_times": {"this_property": ["r²SCAN single point with electric field gradients (22 atoms, 700 k-points, spin-polarised): 2.3 min on 16 vCPUs (Intel Xeon).", "r²SCAN single point with electric field gradients on a coarser k-mesh as a check (22 atoms, 300 k-points, spin-polarised): 79 s on 16 vCPUs (Intel Xeon).", "r²SCAN single point (22 atoms, 300 k-points, spin-polarised): 2.7 min on 16 vCPUs (AMD EPYC).", "Together these used 1.7 vCPU-hours."]}}